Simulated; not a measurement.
{"series": "HF splitting across P=O in amorphous films", "what_changes": "the film", "about": "These values are gathered from the members' own records, and the series may have further members that aren't given here. A pair of members is compared in the methods that have both. The methods disagree on it if two put it in opposite orders, each by more than any stated margin, and it's otherwise too close to tell if one is within that margin. Signs are counted likewise. A percentage is null where the mean size is within the margin. Agreement between methods doesn't show that they're right.", "quantities": [{"quantity": "the lowest top over the free gas, in eV", "methods_and_checks": ["Plane-wave PAW DFT in VASP 6.6.1, at Γ, in periodic amorphous cells with no surface, which a learned potential quenched or annealed and DFT relaxed. The learned potential PET-MAD searched the bonds, and r²SCAN+rVV10 repeated a few. The other methods are single points at its structures. A molecule H–Y splits across a bond M–X, to give M–Y and X–H. It reacts, with no second one to help it, and energies have no zero-point term. A top is a path's highest saddle, and its barrier counts from the lowest minimum found before it, inside the film. A lowest value is among the few bonds that DFT repeated, and a typical one is a mean over about three near the potential's median. Energies over the free gas include the strain of making room in a cell of fixed volume, which a surface would spare, and which can outweigh the bonds' own energies in a dense film or for a large molecule. At a metal, Y usually ends among several cations, of which M is only one and needn't be the nearest, so a film's different bonds can give much the same products. In a silicate X may have no second Si, so that the reaction there cuts no bridge between two Si. These reactions missed our thin check against measurements: the lowest energies of reaction were about 1.1 eV (530%) too low, the measured ones lay between our lowest and typical ones, and one of three orders was wrong. In small molecules all four functionals put such tops about 0.2 eV (15%) under CCSD(T)'s, so their agreement doesn't bound the error. A typical value is also unsure by about 0.2 eV (11 to 27%), from the choice of bonds. In films with a metal, a harder search moved values by up to 0.4 eV (about half their size), and a large molecule's typical ones by far more."], "members": [{"member": "borophosphosilicate glass with three B and two P to 14 Si", "note": "M and X stay bonded.", "r²SCAN+rVV10": -0.12, "r²SCAN": 0.06, "rev-vdW-DF2": 0.04, "PBE0-D3(BJ)": 0.08}, {"member": "phosphosilicate glass with one P to eight Si", "note": "Of the 7 bonds studied, the molecule splits at another bond first at 1. M and X stay bonded.", "r²SCAN+rVV10": -0.05, "r²SCAN": 0.12, "rev-vdW-DF2": 0.01, "PBE0-D3(BJ)": 0.17}], "agreement": {"margin": 0.1, "all methods": {"on_each_member's_sign": {"agree": 0, "disagree": 0, "too_close_to_tell": 2}, "on_each_pair's_order": {"agree": 0, "disagree": 0, "too_close_to_tell": 1}}, "r²SCAN against r²SCAN+rVV10": {"on_each_member's_sign": {"agree": 0, "disagree": 0, "too_close_to_tell": 2}, "on_each_pair's_order": {"agree": 0, "disagree": 0, "too_close_to_tell": 1}, "mean_difference": 0.175, "mean_absolute_difference_as_percent_of_the_mean_size": null, "mean_absolute_difference_in_changes_between_members_as_percent_of_their_mean_size": null}, "rev-vdW-DF2 against r²SCAN+rVV10": {"on_each_member's_sign": {"agree": 0, "disagree": 0, "too_close_to_tell": 2}, "on_each_pair's_order": {"agree": 0, "disagree": 0, "too_close_to_tell": 1}, "mean_difference": 0.11, "mean_absolute_difference_as_percent_of_the_mean_size": null, "mean_absolute_difference_in_changes_between_members_as_percent_of_their_mean_size": null}, "PBE0-D3(BJ) against r²SCAN+rVV10": {"on_each_member's_sign": {"agree": 0, "disagree": 0, "too_close_to_tell": 2}, "on_each_pair's_order": {"agree": 0, "disagree": 0, "too_close_to_tell": 1}, "mean_difference": 0.21, "mean_absolute_difference_as_percent_of_the_mean_size": null, "mean_absolute_difference_in_changes_between_members_as_percent_of_their_mean_size": null}}}, {"quantity": "the barrier at the bond with the lowest top, in eV", "methods_and_checks": ["Plane-wave PAW DFT in VASP 6.6.1, at Γ, in periodic amorphous cells with no surface, which a learned potential quenched or annealed and DFT relaxed. The learned potential PET-MAD searched the bonds, and r²SCAN+rVV10 repeated a few. The other methods are single points at its structures. A molecule H–Y splits across a bond M–X, to give M–Y and X–H. It reacts, with no second one to help it, and energies have no zero-point term. A top is a path's highest saddle, and its barrier counts from the lowest minimum found before it, inside the film. A lowest value is among the few bonds that DFT repeated, and a typical one is a mean over about three near the potential's median. Energies over the free gas include the strain of making room in a cell of fixed volume, which a surface would spare, and which can outweigh the bonds' own energies in a dense film or for a large molecule. At a metal, Y usually ends among several cations, of which M is only one and needn't be the nearest, so a film's different bonds can give much the same products. In a silicate X may have no second Si, so that the reaction there cuts no bridge between two Si. These reactions missed our thin check against measurements: the lowest energies of reaction were about 1.1 eV (530%) too low, the measured ones lay between our lowest and typical ones, and one of three orders was wrong. In small molecules all four functionals put such tops about 0.2 eV (15%) under CCSD(T)'s, so their agreement doesn't bound the error. A typical value is also unsure by about 0.2 eV (11 to 27%), from the choice of bonds. In films with a metal, a harder search moved values by up to 0.4 eV (about half their size), and a large molecule's typical ones by far more."], "members": [{"member": "borophosphosilicate glass with three B and two P to 14 Si", "note": "M and X stay bonded.", "r²SCAN+rVV10": 0.44, "r²SCAN": 0.45, "rev-vdW-DF2": 0.37, "PBE0-D3(BJ)": 0.46}, {"member": "phosphosilicate glass with one P to eight Si", "note": "Of the 7 bonds studied, the molecule splits at another bond first at 1. M and X stay bonded.", "r²SCAN+rVV10": 0.63, "r²SCAN": 0.63, "rev-vdW-DF2": 0.5, "PBE0-D3(BJ)": 0.64}], "agreement": {"margin": 0.1, "all methods": {"on_each_member's_sign": {"agree": 2, "disagree": 0}, "on_each_pair's_order": {"agree": 1, "disagree": 0}}, "r²SCAN against r²SCAN+rVV10": {"on_each_member's_sign": {"agree": 2, "disagree": 0}, "on_each_pair's_order": {"agree": 1, "disagree": 0}, "mean_difference": 0.005, "mean_absolute_difference_as_percent_of_the_mean_size": 0.9, "mean_absolute_difference_in_changes_between_members_as_percent_of_their_mean_size": 5.3}, "rev-vdW-DF2 against r²SCAN+rVV10": {"on_each_member's_sign": {"agree": 2, "disagree": 0}, "on_each_pair's_order": {"agree": 1, "disagree": 0}, "mean_difference": -0.1, "mean_absolute_difference_as_percent_of_the_mean_size": 18.7, "mean_absolute_difference_in_changes_between_members_as_percent_of_their_mean_size": 31.6}, "PBE0-D3(BJ) against r²SCAN+rVV10": {"on_each_member's_sign": {"agree": 2, "disagree": 0}, "on_each_pair's_order": {"agree": 1, "disagree": 0}, "mean_difference": 0.015, "mean_absolute_difference_as_percent_of_the_mean_size": 2.8, "mean_absolute_difference_in_changes_between_members_as_percent_of_their_mean_size": 5.3}}}, {"quantity": "the lowest energy of reaction, in eV", "methods_and_checks": ["Plane-wave PAW DFT in VASP 6.6.1, at Γ, in periodic amorphous cells with no surface, which a learned potential quenched or annealed and DFT relaxed. The learned potential PET-MAD searched the bonds, and r²SCAN+rVV10 repeated a few. The other methods are single points at its structures. A molecule H–Y splits across a bond M–X, to give M–Y and X–H. It reacts, with no second one to help it, and energies have no zero-point term. A top is a path's highest saddle, and its barrier counts from the lowest minimum found before it, inside the film. A lowest value is among the few bonds that DFT repeated, and a typical one is a mean over about three near the potential's median. Energies over the free gas include the strain of making room in a cell of fixed volume, which a surface would spare, and which can outweigh the bonds' own energies in a dense film or for a large molecule. At a metal, Y usually ends among several cations, of which M is only one and needn't be the nearest, so a film's different bonds can give much the same products. In a silicate X may have no second Si, so that the reaction there cuts no bridge between two Si. These reactions missed our thin check against measurements: the lowest energies of reaction were about 1.1 eV (530%) too low, the measured ones lay between our lowest and typical ones, and one of three orders was wrong. In small molecules all four functionals put such tops about 0.2 eV (15%) under CCSD(T)'s, so their agreement doesn't bound the error. A typical value is also unsure by about 0.2 eV (11 to 27%), from the choice of bonds. In films with a metal, a harder search moved values by up to 0.4 eV (about half their size), and a large molecule's typical ones by far more."], "members": [{"member": "borophosphosilicate glass with three B and two P to 14 Si", "note": "M and X stay bonded.", "r²SCAN+rVV10": -0.61, "r²SCAN": -0.43, "rev-vdW-DF2": -0.4, "PBE0-D3(BJ)": -0.46}, {"member": "phosphosilicate glass with one P to eight Si", "note": "M and X stay bonded.", "r²SCAN+rVV10": -0.48, "r²SCAN": -0.32, "rev-vdW-DF2": -0.32, "PBE0-D3(BJ)": -0.34}], "agreement": {"margin": 0.1, "all methods": {"on_each_member's_sign": {"agree": 2, "disagree": 0}, "on_each_pair's_order": {"agree": 0, "disagree": 0, "too_close_to_tell": 1}}, "r²SCAN against r²SCAN+rVV10": {"on_each_member's_sign": {"agree": 2, "disagree": 0}, "on_each_pair's_order": {"agree": 1, "disagree": 0}, "mean_difference": 0.17, "mean_absolute_difference_as_percent_of_the_mean_size": 31.2, "mean_absolute_difference_in_changes_between_members_as_percent_of_their_mean_size": 15.4}, "rev-vdW-DF2 against r²SCAN+rVV10": {"on_each_member's_sign": {"agree": 2, "disagree": 0}, "on_each_pair's_order": {"agree": 0, "disagree": 0, "too_close_to_tell": 1}, "mean_difference": 0.185, "mean_absolute_difference_as_percent_of_the_mean_size": 33.9, "mean_absolute_difference_in_changes_between_members_as_percent_of_their_mean_size": 38.5}, "PBE0-D3(BJ) against r²SCAN+rVV10": {"on_each_member's_sign": {"agree": 2, "disagree": 0}, "on_each_pair's_order": {"agree": 1, "disagree": 0}, "mean_difference": 0.145, "mean_absolute_difference_as_percent_of_the_mean_size": 26.6, "mean_absolute_difference_in_changes_between_members_as_percent_of_their_mean_size": 7.7}}}, {"quantity": "a typical top over the free gas, in eV", "methods_and_checks": ["Plane-wave PAW DFT in VASP 6.6.1, at Γ, in periodic amorphous cells with no surface, which a learned potential quenched or annealed and DFT relaxed. The learned potential PET-MAD searched the bonds, and r²SCAN+rVV10 repeated a few. The other methods are single points at its structures. A molecule H–Y splits across a bond M–X, to give M–Y and X–H. It reacts, with no second one to help it, and energies have no zero-point term. A top is a path's highest saddle, and its barrier counts from the lowest minimum found before it, inside the film. A lowest value is among the few bonds that DFT repeated, and a typical one is a mean over about three near the potential's median. Energies over the free gas include the strain of making room in a cell of fixed volume, which a surface would spare, and which can outweigh the bonds' own energies in a dense film or for a large molecule. At a metal, Y usually ends among several cations, of which M is only one and needn't be the nearest, so a film's different bonds can give much the same products. In a silicate X may have no second Si, so that the reaction there cuts no bridge between two Si. These reactions missed our thin check against measurements: the lowest energies of reaction were about 1.1 eV (530%) too low, the measured ones lay between our lowest and typical ones, and one of three orders was wrong. In small molecules all four functionals put such tops about 0.2 eV (15%) under CCSD(T)'s, so their agreement doesn't bound the error. A typical value is also unsure by about 0.2 eV (11 to 27%), from the choice of bonds. In films with a metal, a harder search moved values by up to 0.4 eV (about half their size), and a large molecule's typical ones by far more."], "members": [{"member": "borophosphosilicate glass with three B and two P to 14 Si", "note": "It's over 3 bonds. M and X stay bonded at 3 of them.", "r²SCAN+rVV10": 0.25, "r²SCAN": 0.4, "rev-vdW-DF2": 0.33, "PBE0-D3(BJ)": 0.43}, {"member": "phosphosilicate glass with one P to eight Si", "note": "It's over 3 bonds. M and X stay bonded at 3 of them. A doubt at one of them: The path's own end is only 0.17 eV under its top, so the way on to the products' lowest form may pass higher.", "r²SCAN+rVV10": 0.43, "r²SCAN": 0.59, "rev-vdW-DF2": 0.5, "PBE0-D3(BJ)": 0.62}], "agreement": {"margin": 0.1, "all methods": {"on_each_member's_sign": {"agree": 2, "disagree": 0}, "on_each_pair's_order": {"agree": 1, "disagree": 0}}, "r²SCAN against r²SCAN+rVV10": {"on_each_member's_sign": {"agree": 2, "disagree": 0}, "on_each_pair's_order": {"agree": 1, "disagree": 0}, "mean_difference": 0.155, "mean_absolute_difference_as_percent_of_the_mean_size": 45.6, "mean_absolute_difference_in_changes_between_members_as_percent_of_their_mean_size": 5.6}, "rev-vdW-DF2 against r²SCAN+rVV10": {"on_each_member's_sign": {"agree": 2, "disagree": 0}, "on_each_pair's_order": {"agree": 1, "disagree": 0}, "mean_difference": 0.075, "mean_absolute_difference_as_percent_of_the_mean_size": 22.1, "mean_absolute_difference_in_changes_between_members_as_percent_of_their_mean_size": 5.6}, "PBE0-D3(BJ) against r²SCAN+rVV10": {"on_each_member's_sign": {"agree": 2, "disagree": 0}, "on_each_pair's_order": {"agree": 1, "disagree": 0}, "mean_difference": 0.185, "mean_absolute_difference_as_percent_of_the_mean_size": 54.4, "mean_absolute_difference_in_changes_between_members_as_percent_of_their_mean_size": 5.6}}}, {"quantity": "a typical barrier, in eV", "methods_and_checks": ["Plane-wave PAW DFT in VASP 6.6.1, at Γ, in periodic amorphous cells with no surface, which a learned potential quenched or annealed and DFT relaxed. The learned potential PET-MAD searched the bonds, and r²SCAN+rVV10 repeated a few. The other methods are single points at its structures. A molecule H–Y splits across a bond M–X, to give M–Y and X–H. It reacts, with no second one to help it, and energies have no zero-point term. A top is a path's highest saddle, and its barrier counts from the lowest minimum found before it, inside the film. A lowest value is among the few bonds that DFT repeated, and a typical one is a mean over about three near the potential's median. Energies over the free gas include the strain of making room in a cell of fixed volume, which a surface would spare, and which can outweigh the bonds' own energies in a dense film or for a large molecule. At a metal, Y usually ends among several cations, of which M is only one and needn't be the nearest, so a film's different bonds can give much the same products. In a silicate X may have no second Si, so that the reaction there cuts no bridge between two Si. These reactions missed our thin check against measurements: the lowest energies of reaction were about 1.1 eV (530%) too low, the measured ones lay between our lowest and typical ones, and one of three orders was wrong. In small molecules all four functionals put such tops about 0.2 eV (15%) under CCSD(T)'s, so their agreement doesn't bound the error. A typical value is also unsure by about 0.2 eV (11 to 27%), from the choice of bonds. In films with a metal, a harder search moved values by up to 0.4 eV (about half their size), and a large molecule's typical ones by far more."], "members": [{"member": "borophosphosilicate glass with three B and two P to 14 Si", "note": "It's over 3 bonds. M and X stay bonded at 3 of them.", "r²SCAN+rVV10": 0.98, "r²SCAN": 0.99, "rev-vdW-DF2": 0.94, "PBE0-D3(BJ)": 1.05}, {"member": "phosphosilicate glass with one P to eight Si", "note": "It's over 3 bonds. M and X stay bonded at 3 of them. A doubt at one of them: The path's own end is only 0.17 eV under its top, so the way on to the products' lowest form may pass higher.", "r²SCAN+rVV10": 1.18, "r²SCAN": 1.19, "rev-vdW-DF2": 1.1, "PBE0-D3(BJ)": 1.25}], "agreement": {"margin": 0.1, "all methods": {"on_each_member's_sign": {"agree": 2, "disagree": 0}, "on_each_pair's_order": {"agree": 1, "disagree": 0}}, "r²SCAN against r²SCAN+rVV10": {"on_each_member's_sign": {"agree": 2, "disagree": 0}, "on_each_pair's_order": {"agree": 1, "disagree": 0}, "mean_difference": 0.01, "mean_absolute_difference_as_percent_of_the_mean_size": 0.9, "mean_absolute_difference_in_changes_between_members_as_percent_of_their_mean_size": 0.0}, "rev-vdW-DF2 against r²SCAN+rVV10": {"on_each_member's_sign": {"agree": 2, "disagree": 0}, "on_each_pair's_order": {"agree": 1, "disagree": 0}, "mean_difference": -0.06, "mean_absolute_difference_as_percent_of_the_mean_size": 5.6, "mean_absolute_difference_in_changes_between_members_as_percent_of_their_mean_size": 20.0}, "PBE0-D3(BJ) against r²SCAN+rVV10": {"on_each_member's_sign": {"agree": 2, "disagree": 0}, "on_each_pair's_order": {"agree": 1, "disagree": 0}, "mean_difference": 0.07, "mean_absolute_difference_as_percent_of_the_mean_size": 6.5, "mean_absolute_difference_in_changes_between_members_as_percent_of_their_mean_size": 0.0}}}, {"quantity": "a typical energy of reaction, in eV", "methods_and_checks": ["Plane-wave PAW DFT in VASP 6.6.1, at Γ, in periodic amorphous cells with no surface, which a learned potential quenched or annealed and DFT relaxed. The learned potential PET-MAD searched the bonds, and r²SCAN+rVV10 repeated a few. The other methods are single points at its structures. A molecule H–Y splits across a bond M–X, to give M–Y and X–H. It reacts, with no second one to help it, and energies have no zero-point term. A top is a path's highest saddle, and its barrier counts from the lowest minimum found before it, inside the film. A lowest value is among the few bonds that DFT repeated, and a typical one is a mean over about three near the potential's median. Energies over the free gas include the strain of making room in a cell of fixed volume, which a surface would spare, and which can outweigh the bonds' own energies in a dense film or for a large molecule. At a metal, Y usually ends among several cations, of which M is only one and needn't be the nearest, so a film's different bonds can give much the same products. In a silicate X may have no second Si, so that the reaction there cuts no bridge between two Si. These reactions missed our thin check against measurements: the lowest energies of reaction were about 1.1 eV (530%) too low, the measured ones lay between our lowest and typical ones, and one of three orders was wrong. In small molecules all four functionals put such tops about 0.2 eV (15%) under CCSD(T)'s, so their agreement doesn't bound the error. A typical value is also unsure by about 0.2 eV (11 to 27%), from the choice of bonds. In films with a metal, a harder search moved values by up to 0.4 eV (about half their size), and a large molecule's typical ones by far more."], "members": [{"member": "borophosphosilicate glass with three B and two P to 14 Si", "note": "It's over 3 bonds. M and X stay bonded at 3 of them.", "r²SCAN+rVV10": -0.25, "r²SCAN": -0.11, "rev-vdW-DF2": -0.15, "PBE0-D3(BJ)": -0.12}, {"member": "phosphosilicate glass with one P to eight Si", "note": "It's over 3 bonds. M and X stay bonded at 3 of them.", "r²SCAN+rVV10": -0.04, "r²SCAN": 0.12, "rev-vdW-DF2": 0.09, "PBE0-D3(BJ)": 0.1}], "agreement": {"margin": 0.1, "all methods": {"on_each_member's_sign": {"agree": 1, "disagree": 0, "too_close_to_tell": 1}, "on_each_pair's_order": {"agree": 1, "disagree": 0}}, "r²SCAN against r²SCAN+rVV10": {"on_each_member's_sign": {"agree": 1, "disagree": 0, "too_close_to_tell": 1}, "on_each_pair's_order": {"agree": 1, "disagree": 0}, "mean_difference": 0.15, "mean_absolute_difference_as_percent_of_the_mean_size": 103.4, "mean_absolute_difference_in_changes_between_members_as_percent_of_their_mean_size": 9.5}, "rev-vdW-DF2 against r²SCAN+rVV10": {"on_each_member's_sign": {"agree": 1, "disagree": 0, "too_close_to_tell": 1}, "on_each_pair's_order": {"agree": 1, "disagree": 0}, "mean_difference": 0.115, "mean_absolute_difference_as_percent_of_the_mean_size": 79.3, "mean_absolute_difference_in_changes_between_members_as_percent_of_their_mean_size": 14.3}, "PBE0-D3(BJ) against r²SCAN+rVV10": {"on_each_member's_sign": {"agree": 1, "disagree": 0, "too_close_to_tell": 1}, "on_each_pair's_order": {"agree": 1, "disagree": 0}, "mean_difference": 0.135, "mean_absolute_difference_as_percent_of_the_mean_size": 93.1, "mean_absolute_difference_in_changes_between_members_as_percent_of_their_mean_size": 4.8}}}]}